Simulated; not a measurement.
{"formula": "BaSn2S5", "space_group": "Pccn", "property": "relaxed structure and ground state", "method": {"name": "r²SCAN", "program": "VASP 6.6.1", "in_general": "The crystal is relaxed with density functional theory in VASP, a plane-wave PAW code, using r²SCAN, a meta-GGA functional, with spin. DFT starts from a learned potential's guess (PET-MAD or PET-OMat) where that lies near the starting structure, and from the starting structure too where the guess goes far. A few collinear magnetic orders are tried wherever a moment survives, and the relaxation keeps the starting symmetry unless such an order lowers it. All this is at 0 K, for perfectly ordered crystals, without zero-point energy, spin–orbit coupling, a Hubbard U or long-range dispersion forces. VASP gives the energies, forces and stresses, and our own optimiser moves the atoms and the cell, with the stress corrected for the finite cutoff."}, "structure": {"cell": {"a": 6.703, "b": 10.754, "c": 11.562}, "sites": [["Ba", "4c", 0.25, 0.25, 0.1994], ["Sn", "8e", 0.2465, 0.5594, 0.4731], ["S", "4d", 0.25, 0.75, 0.3487], ["S", "8e", 0.0495, 0.5273, 0.6479], ["S", "8e", 0.0708, 0.1339, 0.4357]], "relaxed_in": "r²SCAN", "starting_structure": "a measured one from the Crystallography Open Database", "before_relaxation": {"space_group": "Pccn", "cell": {"a": 6.674, "b": 10.607, "c": 11.394}, "sites": [["Ba", "4c", 0.25, 0.25, 0.198], ["Sn", "8e", 0.2465, 0.5596, 0.4728], ["S", "4d", 0.25, 0.75, 0.3455], ["S", "8e", 0.0501, 0.5292, 0.6492], ["S", "8e", 0.0702, 0.1349, 0.4349]]}}, "values": {"volume_Å3_per_atom": 26.04, "density_g_per_cm3": 4.26, "formation_energy_eV_per_atom": -1.02, "cohesive_energy_eV_per_atom": 3.91, "band_gap_eV": 2.0, "least_direct_gap_eV": 2.07, "magnetic_order": "none"}, "measured": ["Measured at an unlisted temperature: a = 6.674 Å, b = 10.607 Å and c = 11.394 Å (Luo et al., Inorganic Chemistry, 2012; COD 4331672). The relaxed volume is 3.3% larger. In the measured cell, the relaxed fractional coordinates put every atom within 0.04 Å of its measured place."], "notes_on_the_results": {"notes": ["Relaxed BaSn₂S₅: space group Pccn, 32 atoms in the primitive cell, 26.04 Å³ per atom, 4.26 g/cm³", "Neighbours: Ba has 10 S at 3.23 to 3.59 Å. Sn has 5 S at 2.44 to 2.60 Å [SnS₅ trigonal bipyramid]. S1 has 2 Sn at 2.50 Å (110° apart) and 2 Ba at 3.40 Å. S2 has 2 Sn at 2.44 and 2.60 Å (91° apart) and 2 Ba at 3.32 and 3.59 Å. S3 has 2 Sn at 2.45 and 2.55 Å (95° apart) and 2 Ba at 3.23 and 3.51 Å. The shortest Sn–Sn distance is 3.60 Å.", "Formation energy: −1.020 eV per atom, from bcc Ba (space group Im-3m), grey Sn (space group Fd-3m) and orthorhombic S₈ (space group Fddd).", "Magnetism: no moments survive from a start with parallel spins.", "Band gap (r²SCAN): 2.00 eV, indirect, from a point near k = (0, 0, 0.39) to Γ. At their nearest, the two edges' k-points lie 0.21 Å⁻¹ apart. The least direct gap is 2.07 eV, at Γ. Here k is in the reciprocal axes of the conventional cell."]}, "run_times": {"this_calculation": ["The learned potential PET-MAD, first guess at the structure, which DFT may not use (32 atoms): 12 s on 4 vCPUs (AMD EPYC).", "VASP, r²SCAN single point (32 atoms, 8 k-points, spin-polarised, light settings): 21 min on 4 vCPUs (Intel Xeon).", "VASP, r²SCAN single point (32 atoms, 24 k-points): 6.3 min on 16 vCPUs (AMD EPYC).", "The learned potential PET-OMat, finite-difference Hessian to precondition DFT's relaxation (32 atoms): 22 s on 4 vCPUs (AMD EPYC).", "VASP, r²SCAN relaxation (32 atoms, 8 k-points, 3 steps): 17 min on 16 vCPUs (AMD EPYC).", "VASP, r²SCAN single point with band energies (32 atoms, 12 k-points, bands at 81 k-points): 42 min on 16 vCPUs (AMD EPYC).", "Together these used 19 vCPU-hours."]}}